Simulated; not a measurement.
{"material": "amorphous P₀.₅Sc₀.₅O₁.₂₂N₀.₅₂ on 4H-SiC", "family": "amorphous insulators on GaN and silicon carbide", "design": {"channel": "4H-SiC", "host": "P", "guest": "Sc", "share": 0.5, "nitrogen": 0.3}, "what": "one periodic stack of amorphous P₀.₅Sc₀.₅O₁.₂₂N₀.₅₂ and 4H-SiC(0001), with two interfaces", "formula": "Sc20C120H24N24O56P20Si120", "method": "Quenched from the melt with the learned potential PET-MAD, and partly relaxed in r²SCAN with the channel's inner planes held. The barriers use this stack's line-up, HSE06 edges for the channel, and dielectric-dependent PBE0 edges for the vibrating glass. The channel is two mirrored halves, whose backs are capped with hydrogen and face each other across a gap.", "check_against_measurements": {"summary": "Barriers for holes were compared with 18 photoemission values from three groups, mostly of simple oxides on GaN. A change of insulator within one group's values was 0.63 eV off, against 1.03 eV for predicting no change, but among the metal oxides alone it was hardly better than predicting no change. Barriers for electrons failed the same check (1.6 eV off, no better than no change), and oxynitrides, the interface's own dipole and the other properties are unchecked.", "properties": {"barrier for holes": {"bar": "missed, with an error in a change of 0.63 eV, where 0.5 was allowed and predicting no change gives 1.03", "least_change_taken_as_resolved": "0.65 eV"}}, "failed": {"barrier for electrons": "an error in a change of 1.63 eV, against a bar of 0.50 and 1.60 for predicting no change"}}, "caveats": ["The hybrid's gaps of these glasses can miss those of real films by about 2 eV either way. Silica's is 9.9 eV against a measured 8.9 (Afanas'ev and Stesmans, 2000), and MgO's barriers on GaN are 2.3 eV for holes and 0.1 for electrons, against a measured 1.2 and 2.8 (Supardan and colleagues, 2019)."], "caution": "Some of these results are doubtful; see the notes after them.", "quench_ps": 14.1, "barriers_ev": {"electrons": 2.18, "holes": 0.649}, "r2scan_gap_at_one_k_point_ev": 1.965, "largest_force_left_ev_angstrom": 0.086, "structure_from_learned_potential": {"lattice_angstrom": [[9.228, 5.328, 0.0], [-9.228, 5.328, 0.0], [0.0, 0.0, 45.313]], "sites_fractional": [["Si", 0.9997, 0.5061, 0.6029], ["Si", 0.1712, 0.8435, 0.6042], ["Si", 0.9959, 0.0015, 0.6036], ["Si", 0.1682, 0.3339, 0.607], ["Si", 0.326, 0.665, 0.6055], ["Si", 0.3405, 0.1755, 0.6035], ["Si", 0.5045, 0.5012, 0.6027], ["Si", 0.6634, 0.8293, 0.603], ["Si", 0.505, 0.0038, 0.6081], ["Si", 0.6661, 0.3341, 0.6044], ["Si", 0.832, 0.6687, 0.6031], ["Si", 0.833, 0.1706, 0.606], ["C", 0.1676, 0.6733, 0.5905], ["C", 0.3392, 0.0055, 0.5916], ["C", 0.1673, 0.1692, 0.5913], ["C", 0.3333, 0.5011, 0.5927], ["C", 0.4959, 0.8322, 0.5928], ["C", 0.5037, 0.3371, 0.5889], ["C", 0.6672, 0.6677, 0.5887], ["C", 0.8285, 0.0009, 0.5913], ["C", 0.667, 0.1678, 0.5914], ["C", 0.8317, 0.5016, 0.5904], ["C", 0.0007, 0.8351, 0.5911], ["C", 0.0032, 0.3365, 0.592], ["Si", 0.1672, 0.6683, 0.5488], ["Si", 0.335, 0.0011, 0.5495], ["Si", 0.1668, 0.1677, 0.5493], ["Si", 0.3327, 0.4998, 0.5496], ["Si", 0.4988, 0.8333, 0.5498], ["Si", 0.5009, 0.3338, 0.5482], ["Si", 0.6667, 0.6665, 0.548], ["Si", 0.8321, 0.0004, 0.5493], ["Si", 0.6663, 0.1664, 0.5497], ["Si", 0.8325, 0.4998, 0.5488], ["Si", 0.0003, 0.8335, 0.549], ["Si", 0.0007, 0.3332, 0.5496], ["C", 0.1667, 0.5, 0.5354], ["C", 0.3333, 0.8333, 0.5354], ["C", 0.1667, 1.0, 0.5354], ["C", 0.3333, 0.3333, 0.5354], ["C", 0.5, 0.6667, 0.5354], ["C", 0.5, 0.1667, 0.5354], ["C", 0.6667, 0.5, 0.5354], ["C", 0.8333, 0.8333, 0.5354], ["C", 0.6667, 1.0, 0.5354], ["C", 0.8333, 0.3333, 0.5354], ["C", 0.0, 0.6667, 0.5354], ["C", 0.0, 0.1667, 0.5354], ["Si", 0.1667, 0.5, 0.4936], ["Si", 0.3333, 0.8333, 0.4936], ["Si", 0.1667, 1.0, 0.4936], ["Si", 0.3333, 0.3333, 0.4936], ["Si", 0.5, 0.6667, 0.4936], ["Si", 0.5, 0.1667, 0.4936], ["Si", 0.6667, 0.5, 0.4936], ["Si", 0.8333, 0.8333, 0.4936], ["Si", 0.6667, 1.0, 0.4936], ["Si", 0.8333, 0.3333, 0.4936], ["Si", 0.0, 0.6667, 0.4936], ["Si", 0.0, 0.1667, 0.4936], ["C", 0.1667, 0.6667, 0.4797], ["C", 0.3333, 0.0, 0.4797], ["C", 0.1667, 0.1667, 0.4797], ["C", 0.3333, 0.5, 0.4797], ["C", 0.5, 0.8333, 0.4797], ["C", 0.5, 0.3333, 0.4797], ["C", 0.6667, 0.6667, 0.4797], ["C", 0.8333, 0.0, 0.4797], ["C", 0.6667, 0.1667, 0.4797], ["C", 0.8333, 0.5, 0.4797], ["C", 0.0, 0.8333, 0.4797], ["C", 0.0, 0.3333, 0.4797], ["Si", 0.1667, 0.6667, 0.4381], ["Si", 0.3333, 0.0, 0.4381], ["Si", 0.1667, 0.1667, 0.4381], ["Si", 0.3333, 0.5, 0.4381], ["Si", 0.5, 0.8333, 0.4381], ["Si", 0.5, 0.3333, 0.4381], ["Si", 0.6667, 0.6667, 0.4381], ["Si", 0.8333, 0.0, 0.4381], ["Si", 0.6667, 0.1667, 0.4381], ["Si", 0.8333, 0.5, 0.4381], ["Si", 0.0, 0.8333, 0.4381], ["Si", 0.0, 0.3333, 0.4381], ["C", 1.0, 0.5, 0.4243], ["C", 0.1667, 0.8333, 0.4243], ["C", 0.0, 0.0, 0.4243], ["C", 0.1667, 0.3333, 0.4243], ["C", 0.3333, 0.6667, 0.4243], ["C", 0.3333, 0.1667, 0.4243], ["C", 0.5, 0.5, 0.4243], ["C", 0.6667, 0.8333, 0.4243], ["C", 0.5, 1.0, 0.4243], ["C", 0.6667, 0.3333, 0.4243], ["C", 0.8333, 0.6667, 0.4243], ["C", 0.8333, 0.1667, 0.4243], ["Si", 1.0, 0.5, 0.3825], ["Si", 0.1667, 0.8333, 0.3825], ["Si", 0.0, 0.0, 0.3825], ["Si", 0.1667, 0.3333, 0.3825], ["Si", 0.3333, 0.6667, 0.3825], ["Si", 0.3333, 0.1667, 0.3825], ["Si", 0.5, 0.5, 0.3825], ["Si", 0.6667, 0.8333, 0.3825], ["Si", 0.5, 1.0, 0.3825], ["Si", 0.6667, 0.3333, 0.3825], ["Si", 0.8333, 0.6667, 0.3825], ["Si", 0.8333, 0.1667, 0.3825], ["C", 0.1667, 0.6667, 0.3686], ["C", 0.3333, 0.0, 0.3686], ["C", 0.1667, 0.1667, 0.3686], ["C", 0.3333, 0.5, 0.3686], ["C", 0.5, 0.8333, 0.3686], ["C", 0.5, 0.3333, 0.3686], ["C", 0.6667, 0.6667, 0.3686], ["C", 0.8333, 0.0, 0.3686], ["C", 0.6667, 0.1667, 0.3686], ["C", 0.8333, 0.5, 0.3686], ["C", 0.0, 0.8333, 0.3686], ["C", 0.0, 0.3333, 0.3686], ["H", 0.1667, 0.6667, 0.345], ["H", 0.3333, 0.0, 0.345], ["H", 0.1667, 0.1667, 0.345], ["H", 0.3333, 0.5, 0.345], ["H", 0.5, 0.8333, 0.345], ["H", 0.5, 0.3333, 0.345], ["H", 0.6667, 0.6667, 0.345], ["H", 0.8333, 0.0, 0.345], ["H", 0.6667, 0.1667, 0.345], ["H", 0.8333, 0.5, 0.345], ["H", 0.0, 0.8333, 0.345], ["H", 0.0, 0.3333, 0.345], ["Si", 0.9969, 0.4966, 0.0008], ["Si", 0.1667, 0.8264, 0.9999], ["Si", 0.9978, 0.9954, 0.9991], ["Si", 0.1664, 0.3308, 0.9997], ["Si", 0.3296, 0.6621, 0.003], ["Si", 0.3289, 0.166, 0.9983], ["Si", 0.4946, 0.4984, 0.9992], ["Si", 0.6604, 0.8297, 0.9991], ["Si", 0.5067, 0.0063, 0.9967], ["Si", 0.664, 0.3405, 0.001], ["Si", 0.8332, 0.666, 0.9987], ["Si", 0.8395, 0.1745, 0.9997], ["C", 0.1634, 0.6627, 0.0147], ["C", 0.3336, 0.9988, 0.0111], ["C", 0.1631, 0.1626, 0.0137], ["C", 0.3313, 0.4974, 0.0149], ["C", 0.4978, 0.8345, 0.0134], ["C", 0.4925, 0.3315, 0.014], ["C", 0.665, 0.6654, 0.0129], ["C", 0.8301, 0.9993, 0.0114], ["C", 0.6699, 0.1714, 0.0127], ["C", 0.8346, 0.5022, 0.0143], ["C", 0.0015, 0.8315, 0.0131], ["C", 0.0022, 0.3347, 0.0146], ["Si", 0.1657, 0.6658, 0.0563], ["Si", 0.3335, 1.0, 0.0545], ["Si", 0.1664, 0.1659, 0.0553], ["Si", 0.3331, 0.4991, 0.056], ["Si", 0.5001, 0.8342, 0.0554], ["Si", 0.498, 0.333, 0.0555], ["Si", 0.6662, 0.6662, 0.055], ["Si", 0.8325, 0.9998, 0.0548], ["Si", 0.6672, 0.1673, 0.055], ["Si", 0.8337, 0.5006, 0.0557], ["Si", 0.0007, 0.8332, 0.0552], ["Si", 0.0003, 0.3336, 0.0559], ["C", 0.1667, 0.5, 0.0693], ["C", 0.3333, 0.8333, 0.0693], ["C", 0.1667, 1.0, 0.0693], ["C", 0.3333, 0.3333, 0.0693], ["C", 0.5, 0.6667, 0.0693], ["C", 0.5, 0.1667, 0.0693], ["C", 0.6667, 0.5, 0.0693], ["C", 0.8333, 0.8333, 0.0693], ["C", 0.6667, 1.0, 0.0693], ["C", 0.8333, 0.3333, 0.0693], ["C", 0.0, 0.6667, 0.0693], ["C", 0.0, 0.1667, 0.0693], ["Si", 0.1667, 0.5, 0.1111], ["Si", 0.3333, 0.8333, 0.1111], ["Si", 0.1667, 1.0, 0.1111], ["Si", 0.3333, 0.3333, 0.1111], ["Si", 0.5, 0.6667, 0.1111], ["Si", 0.5, 0.1667, 0.1111], ["Si", 0.6667, 0.5, 0.1111], ["Si", 0.8333, 0.8333, 0.1111], ["Si", 0.6667, 1.0, 0.1111], ["Si", 0.8333, 0.3333, 0.1111], ["Si", 0.0, 0.6667, 0.1111], ["Si", 0.0, 0.1667, 0.1111], ["C", 0.1667, 0.6667, 0.1251], ["C", 0.3333, 0.0, 0.1251], ["C", 0.1667, 0.1667, 0.1251], ["C", 0.3333, 0.5, 0.1251], ["C", 0.5, 0.8333, 0.1251], ["C", 0.5, 0.3333, 0.1251], ["C", 0.6667, 0.6667, 0.1251], ["C", 0.8333, 0.0, 0.1251], ["C", 0.6667, 0.1667, 0.1251], ["C", 0.8333, 0.5, 0.1251], ["C", 0.0, 0.8333, 0.1251], ["C", 0.0, 0.3333, 0.1251], ["Si", 0.1667, 0.6667, 0.1667], ["Si", 0.3333, 0.0, 0.1667], ["Si", 0.1667, 0.1667, 0.1667], ["Si", 0.3333, 0.5, 0.1667], ["Si", 0.5, 0.8333, 0.1667], ["Si", 0.5, 0.3333, 0.1667], ["Si", 0.6667, 0.6667, 0.1667], ["Si", 0.8333, 0.0, 0.1667], ["Si", 0.6667, 0.1667, 0.1667], ["Si", 0.8333, 0.5, 0.1667], ["Si", 0.0, 0.8333, 0.1667], ["Si", 0.0, 0.3333, 0.1667], ["C", 1.0, 0.5, 0.1805], ["C", 0.1667, 0.8333, 0.1805], ["C", 0.0, 0.0, 0.1805], ["C", 0.1667, 0.3333, 0.1805], ["C", 0.3333, 0.6667, 0.1805], ["C", 0.3333, 0.1667, 0.1805], ["C", 0.5, 0.5, 0.1805], ["C", 0.6667, 0.8333, 0.1805], ["C", 0.5, 1.0, 0.1805], ["C", 0.6667, 0.3333, 0.1805], ["C", 0.8333, 0.6667, 0.1805], ["C", 0.8333, 0.1667, 0.1805], ["Si", 1.0, 0.5, 0.2223], ["Si", 0.1667, 0.8333, 0.2223], ["Si", 0.0, 0.0, 0.2223], ["Si", 0.1667, 0.3333, 0.2223], ["Si", 0.3333, 0.6667, 0.2223], ["Si", 0.3333, 0.1667, 0.2223], ["Si", 0.5, 0.5, 0.2223], ["Si", 0.6667, 0.8333, 0.2223], ["Si", 0.5, 1.0, 0.2223], ["Si", 0.6667, 0.3333, 0.2223], ["Si", 0.8333, 0.6667, 0.2223], ["Si", 0.8333, 0.1667, 0.2223], ["C", 0.1667, 0.6667, 0.2362], ["C", 0.3333, 0.0, 0.2362], ["C", 0.1667, 0.1667, 0.2362], ["C", 0.3333, 0.5, 0.2362], ["C", 0.5, 0.8333, 0.2362], ["C", 0.5, 0.3333, 0.2362], ["C", 0.6667, 0.6667, 0.2362], ["C", 0.8333, 0.0, 0.2362], ["C", 0.6667, 0.1667, 0.2362], ["C", 0.8333, 0.5, 0.2362], ["C", 0.0, 0.8333, 0.2362], ["C", 0.0, 0.3333, 0.2362], ["H", 0.1667, 0.6667, 0.2598], ["H", 0.3333, 0.0, 0.2598], ["H", 0.1667, 0.1667, 0.2598], ["H", 0.3333, 0.5, 0.2598], ["H", 0.5, 0.8333, 0.2598], ["H", 0.5, 0.3333, 0.2598], ["H", 0.6667, 0.6667, 0.2598], ["H", 0.8333, 0.0, 0.2598], ["H", 0.6667, 0.1667, 0.2598], ["H", 0.8333, 0.5, 0.2598], ["H", 0.0, 0.8333, 0.2598], ["H", 0.0, 0.3333, 0.2598], ["O", 0.8346, 0.1879, 0.6418], ["O", 0.8825, 0.6037, 0.9005], ["O", 0.478, 0.0585, 0.7371], ["P", 0.1369, 0.5849, 0.661], ["N", 0.1992, 0.6786, 0.9145], ["N", 0.4919, 0.7034, 0.9158], ["Sc", 0.5549, 0.0385, 0.6874], ["P", 0.613, 0.1079, 0.9311], ["N", 0.3379, 0.9786, 0.6915], ["Sc", 0.8447, 0.3453, 0.665], ["Sc", 0.5067, 0.4792, 0.7201], ["N", 0.6176, 0.7982, 0.961], ["P", 0.7341, 0.2531, 0.8451], ["P", 0.7714, 0.3928, 0.7313], ["N", 0.3163, 0.646, 0.964], ["O", 0.7079, 0.751, 0.8048], ["O", 0.693, 0.4753, 0.7248], ["P", 0.6456, 0.8513, 0.9261], ["Sc", 0.6979, 0.4635, 0.8783], ["Sc", 0.378, 0.0305, 0.8424], ["N", 0.3622, 0.2089, 0.6405], ["O", 0.251, 0.0824, 0.735], ["O", 0.3054, 0.4606, 0.8058], ["P", 0.4624, 0.6406, 0.9496], ["O", 0.6102, 0.8403, 0.8578], ["P", 0.4048, 0.3962, 0.7918], ["O", 0.323, 0.2394, 0.8025], ["N", 0.9376, 0.498, 0.7394], ["O", 0.6493, 0.7873, 0.6392], ["O", 0.1695, 0.7847, 0.9624], ["O", 0.0895, 0.6889, 0.8542], ["Sc", 0.9169, 0.7702, 0.9259], ["O", 0.999, 0.1797, 0.8186], ["P", 0.1854, 0.3663, 0.682], ["O", 0.2175, 0.5192, 0.855], ["O", 0.9893, 0.0044, 0.6387], ["O", 0.778, 0.847, 0.9122], ["O", 0.9565, 0.2829, 0.7713], ["O", 0.7622, 0.1333, 0.8546], ["O", 0.7421, 0.615, 0.8458], ["O", 0.0523, 0.1367, 0.8971], ["O", 0.5178, 0.0006, 0.6439], ["O", 0.8484, 0.9131, 0.7147], ["O", 0.6594, 0.3751, 0.9671], ["O", 0.3418, 0.4656, 0.6902], ["Sc", 0.0514, 0.0562, 0.7286], ["Sc", 0.5949, 0.857, 0.8141], ["P", 0.2475, 0.5545, 0.8218], ["N", 0.6649, 0.6741, 0.6875], ["O", 0.8459, 0.3977, 0.8596], ["N", 0.0969, 0.4538, 0.6843], ["Sc", 0.9108, 0.4433, 0.7853], ["O", 0.0086, 0.3654, 0.9145], ["P", 0.6667, 0.6621, 0.6535], ["O", 0.3222, 0.1733, 0.9614], ["N", 0.5256, 0.0209, 0.9598], ["O", 0.38, 0.7092, 0.8229], ["O", 0.5034, 0.0068, 0.8131], ["O", 0.1211, 0.5393, 0.8036], ["O", 0.0803, 0.9154, 0.6864], ["N", 0.5634, 0.4705, 0.8032], ["P", 0.499, 0.7726, 0.7401], ["Sc", 0.3995, 0.7318, 0.8734], ["O", 0.1752, 0.3264, 0.6448], ["O", 0.4955, 0.3308, 0.6875], ["Sc", 0.5114, 0.3299, 0.9379], ["O", 0.0076, 0.0767, 0.7711], ["N", 0.6006, 0.6974, 0.7392], ["O", 0.8443, 0.6784, 0.9633], ["O", 0.8483, 0.6146, 0.7992], ["P", 0.1857, 0.867, 0.6758], ["O", 0.9948, 0.9872, 0.963], ["Sc", 0.1373, 0.0985, 0.8227], ["O", 0.8112, 0.6781, 0.6399], ["Sc", 0.9921, 0.7691, 0.8355], ["N", 0.9995, 0.5261, 0.64], ["N", 0.9733, 0.9426, 0.8581], ["O", 0.4905, 0.122, 0.914], ["Sc", 0.1426, 0.6275, 0.7269], ["N", 0.0104, 0.4969, 0.961], ["O", 0.1879, 0.8758, 0.6411], ["P", 0.9325, 0.1493, 0.7879], ["N", 0.474, 0.506, 0.9608], ["O", 0.3679, 0.9003, 0.875], ["O", 0.3914, 0.4032, 0.7583], ["O", 0.7428, 0.2797, 0.7048], ["N", 0.6559, 0.3357, 0.6428], ["Sc", 0.8057, 0.9933, 0.8749], ["N", 0.5342, 0.503, 0.6411], ["P", 0.3178, 0.9887, 0.7283], ["Sc", 0.607, 0.0974, 0.7774], ["O", 0.5857, 0.2346, 0.854], ["O", 0.5201, 0.8631, 0.7676], ["O", 0.8771, 0.2077, 0.9631], ["O", 0.7054, 0.3014, 0.7596], ["O", 0.2442, 0.1248, 0.8638], ["P", 0.0992, 0.032, 0.8822], ["N", 0.6688, 0.0032, 0.9145], ["O", 0.3408, 0.6584, 0.7357], ["O", 0.7659, 0.041, 0.7893], ["O", 0.2832, 0.6428, 0.6424], ["N", 0.7462, 0.2753, 0.927], ["Sc", 0.3009, 0.92, 0.9161], ["N", 0.1459, 0.7055, 0.6834], ["O", 0.1623, 0.3177, 0.9642], ["N", 0.1274, 0.9525, 0.9097], ["O", 0.5384, 0.4267, 0.9016], ["N", 0.1098, 0.211, 0.6963], ["N", 0.583, 0.875, 0.7093], ["P", 0.9061, 0.3334, 0.94], ["Sc", 0.1561, 0.1119, 0.6626], ["P", 0.5114, 0.3365, 0.6546], ["O", 0.1775, 0.9384, 0.8186], ["P", 0.7073, 0.6097, 0.8121], ["O", 0.7542, 0.2758, 0.8114], ["Sc", 0.1339, 0.1531, 0.9401], ["P", 0.1706, 0.6404, 0.948], ["O", 0.2184, 0.8358, 0.74], ["Sc", 0.0312, 0.5438, 0.8838], ["P", 0.6904, 0.7995, 0.711]]}, "structure_after_r2scan": {"lattice_angstrom": [[9.228, 5.328, 0.0], [-9.228, 5.328, 0.0], [0.0, 0.0, 45.313]], "sites_fractional": [["Si", 0.9996, 0.505, 0.6033], ["Si", 0.1707, 0.8424, 0.6044], ["Si", 0.9956, 0.0003, 0.6042], ["Si", 0.1679, 0.3332, 0.6073], ["Si", 0.3257, 0.6647, 0.6058], ["Si", 0.3408, 0.1744, 0.6038], ["Si", 0.504, 0.5004, 0.6031], ["Si", 0.6634, 0.8285, 0.6036], ["Si", 0.5048, 0.0024, 0.6083], ["Si", 0.6662, 0.333, 0.6046], ["Si", 0.8325, 0.6683, 0.6033], ["Si", 0.8329, 0.1698, 0.6063], ["C", 0.1674, 0.6726, 0.5907], ["C", 0.3388, 0.0043, 0.5917], ["C", 0.1672, 0.1682, 0.5916], ["C", 0.3332, 0.5007, 0.5929], ["C", 0.4962, 0.8312, 0.593], ["C", 0.5035, 0.3365, 0.589], ["C", 0.6672, 0.6673, 0.5889], ["C", 0.8285, 0.0001, 0.5915], ["C", 0.667, 0.1669, 0.5914], ["C", 0.8319, 0.5011, 0.5906], ["C", 0.0007, 0.8346, 0.5911], ["C", 0.003, 0.3356, 0.592], ["Si", 0.1672, 0.6683, 0.5491], ["Si", 0.3351, 0.0009, 0.5497], ["Si", 0.1667, 0.1673, 0.5496], ["Si", 0.3328, 0.4998, 0.5498], ["Si", 0.4988, 0.833, 0.55], ["Si", 0.5009, 0.3337, 0.5484], ["Si", 0.6667, 0.6664, 0.5482], ["Si", 0.8319, 0.0002, 0.5495], ["Si", 0.6662, 0.1662, 0.5498], ["Si", 0.8325, 0.4998, 0.549], ["Si", 0.0003, 0.8333, 0.5491], ["Si", 0.0007, 0.333, 0.5498], ["C", 0.1667, 0.5, 0.5354], ["C", 0.3333, 0.8333, 0.5354], ["C", 0.1667, 1.0, 0.5354], ["C", 0.3333, 0.3333, 0.5354], ["C", 0.5, 0.6667, 0.5354], ["C", 0.5, 0.1667, 0.5354], ["C", 0.6667, 0.5, 0.5354], ["C", 0.8333, 0.8333, 0.5354], ["C", 0.6667, 1.0, 0.5354], ["C", 0.8333, 0.3333, 0.5354], ["C", 0.0, 0.6667, 0.5354], ["C", 0.0, 0.1667, 0.5354], ["Si", 0.1667, 0.5, 0.4936], ["Si", 0.3333, 0.8333, 0.4936], ["Si", 0.1667, 1.0, 0.4936], ["Si", 0.3333, 0.3333, 0.4936], ["Si", 0.5, 0.6667, 0.4936], ["Si", 0.5, 0.1667, 0.4936], ["Si", 0.6667, 0.5, 0.4936], ["Si", 0.8333, 0.8333, 0.4936], ["Si", 0.6667, 1.0, 0.4936], ["Si", 0.8333, 0.3333, 0.4936], ["Si", 0.0, 0.6667, 0.4936], ["Si", 0.0, 0.1667, 0.4936], ["C", 0.1667, 0.6667, 0.4797], ["C", 0.3333, 0.0, 0.4797], ["C", 0.1667, 0.1667, 0.4797], ["C", 0.3333, 0.5, 0.4797], ["C", 0.5, 0.8333, 0.4797], ["C", 0.5, 0.3333, 0.4797], ["C", 0.6667, 0.6667, 0.4797], ["C", 0.8333, 0.0, 0.4797], ["C", 0.6667, 0.1667, 0.4797], ["C", 0.8333, 0.5, 0.4797], ["C", 0.0, 0.8333, 0.4797], ["C", 0.0, 0.3333, 0.4797], ["Si", 0.1667, 0.6667, 0.4381], ["Si", 0.3333, 0.0, 0.4381], ["Si", 0.1667, 0.1667, 0.4381], ["Si", 0.3333, 0.5, 0.4381], ["Si", 0.5, 0.8333, 0.4381], ["Si", 0.5, 0.3333, 0.4381], ["Si", 0.6667, 0.6667, 0.4381], ["Si", 0.8333, 0.0, 0.4381], ["Si", 0.6667, 0.1667, 0.4381], ["Si", 0.8333, 0.5, 0.4381], ["Si", 0.0, 0.8333, 0.4381], ["Si", 0.0, 0.3333, 0.4381], ["C", 1.0, 0.5, 0.4243], ["C", 0.1667, 0.8333, 0.4243], ["C", 0.0, 0.0, 0.4243], ["C", 0.1667, 0.3333, 0.4243], ["C", 0.3333, 0.6667, 0.4243], ["C", 0.3333, 0.1667, 0.4243], ["C", 0.5, 0.5, 0.4243], ["C", 0.6667, 0.8333, 0.4243], ["C", 0.5, 1.0, 0.4243], ["C", 0.6667, 0.3333, 0.4243], ["C", 0.8333, 0.6667, 0.4243], ["C", 0.8333, 0.1667, 0.4243], ["Si", 1.0, 0.5, 0.3825], ["Si", 0.1667, 0.8333, 0.3825], ["Si", 0.0, 0.0, 0.3825], ["Si", 0.1667, 0.3333, 0.3825], ["Si", 0.3333, 0.6667, 0.3825], ["Si", 0.3333, 0.1667, 0.3825], ["Si", 0.5, 0.5, 0.3825], ["Si", 0.6667, 0.8333, 0.3825], ["Si", 0.5, 1.0, 0.3825], ["Si", 0.6667, 0.3333, 0.3825], ["Si", 0.8333, 0.6667, 0.3825], ["Si", 0.8333, 0.1667, 0.3825], ["C", 0.1667, 0.6667, 0.3686], ["C", 0.3333, 0.0, 0.3686], ["C", 0.1667, 0.1667, 0.3686], ["C", 0.3333, 0.5, 0.3686], ["C", 0.5, 0.8333, 0.3686], ["C", 0.5, 0.3333, 0.3686], ["C", 0.6667, 0.6667, 0.3686], ["C", 0.8333, 0.0, 0.3686], ["C", 0.6667, 0.1667, 0.3686], ["C", 0.8333, 0.5, 0.3686], ["C", 0.0, 0.8333, 0.3686], ["C", 0.0, 0.3333, 0.3686], ["H", 0.1667, 0.6667, 0.345], ["H", 0.3333, 0.0, 0.345], ["H", 0.1667, 0.1667, 0.345], ["H", 0.3333, 0.5, 0.345], ["H", 0.5, 0.8333, 0.345], ["H", 0.5, 0.3333, 0.345], ["H", 0.6667, 0.6667, 0.345], ["H", 0.8333, 0.0, 0.345], ["H", 0.6667, 0.1667, 0.345], ["H", 0.8333, 0.5, 0.345], ["H", 0.0, 0.8333, 0.345], ["H", 0.0, 0.3333, 0.345], ["Si", 0.9972, 0.4953, 0.0009], ["Si", 0.1675, 0.8251, 1.0], ["Si", 0.9985, 0.995, 0.9994], ["Si", 0.1664, 0.3288, 0.9999], ["Si", 0.3306, 0.6612, 0.0031], ["Si", 0.3292, 0.1642, 0.9986], ["Si", 0.4951, 0.4974, 0.9996], ["Si", 0.6612, 0.8286, 0.9994], ["Si", 0.5085, 0.0052, 0.997], ["Si", 0.6648, 0.338, 0.0013], ["Si", 0.8336, 0.6652, 0.9988], ["Si", 0.8394, 0.1732, 0.0001], ["C", 0.1641, 0.6616, 0.0148], ["C", 0.3344, 0.9974, 0.0112], ["C", 0.1639, 0.1615, 0.014], ["C", 0.3313, 0.496, 0.0151], ["C", 0.4985, 0.8333, 0.0136], ["C", 0.4936, 0.3303, 0.0141], ["C", 0.6659, 0.6646, 0.0131], ["C", 0.8306, 0.9985, 0.0117], ["C", 0.6705, 0.1704, 0.0133], ["C", 0.8348, 0.5011, 0.0143], ["C", 0.0022, 0.8306, 0.0131], ["C", 0.0026, 0.3336, 0.0148], ["Si", 0.1657, 0.6654, 0.0562], ["Si", 0.3334, 0.9997, 0.0544], ["Si", 0.1665, 0.1657, 0.0553], ["Si", 0.3329, 0.4986, 0.056], ["Si", 0.5, 0.8338, 0.0553], ["Si", 0.498, 0.3328, 0.0554], ["Si", 0.6663, 0.6659, 0.055], ["Si", 0.8324, 0.9996, 0.0548], ["Si", 0.6674, 0.1672, 0.0551], ["Si", 0.8339, 0.5004, 0.0556], ["Si", 0.0009, 0.833, 0.0551], ["Si", 0.0005, 0.3336, 0.0559], ["C", 0.1667, 0.5, 0.0693], ["C", 0.3333, 0.8333, 0.0693], ["C", 0.1667, 1.0, 0.0693], ["C", 0.3333, 0.3333, 0.0693], ["C", 0.5, 0.6667, 0.0693], ["C", 0.5, 0.1667, 0.0693], ["C", 0.6667, 0.5, 0.0693], ["C", 0.8333, 0.8333, 0.0693], ["C", 0.6667, 1.0, 0.0693], ["C", 0.8333, 0.3333, 0.0693], ["C", 0.0, 0.6667, 0.0693], ["C", 0.0, 0.1667, 0.0693], ["Si", 0.1667, 0.5, 0.1111], ["Si", 0.3333, 0.8333, 0.1111], ["Si", 0.1667, 1.0, 0.1111], ["Si", 0.3333, 0.3333, 0.1111], ["Si", 0.5, 0.6667, 0.1111], ["Si", 0.5, 0.1667, 0.1111], ["Si", 0.6667, 0.5, 0.1111], ["Si", 0.8333, 0.8333, 0.1111], ["Si", 0.6667, 1.0, 0.1111], ["Si", 0.8333, 0.3333, 0.1111], ["Si", 0.0, 0.6667, 0.1111], ["Si", 0.0, 0.1667, 0.1111], ["C", 0.1667, 0.6667, 0.1251], ["C", 0.3333, 0.0, 0.1251], ["C", 0.1667, 0.1667, 0.1251], ["C", 0.3333, 0.5, 0.1251], ["C", 0.5, 0.8333, 0.1251], ["C", 0.5, 0.3333, 0.1251], ["C", 0.6667, 0.6667, 0.1251], ["C", 0.8333, 0.0, 0.1251], ["C", 0.6667, 0.1667, 0.1251], ["C", 0.8333, 0.5, 0.1251], ["C", 0.0, 0.8333, 0.1251], ["C", 0.0, 0.3333, 0.1251], ["Si", 0.1667, 0.6667, 0.1667], ["Si", 0.3333, 0.0, 0.1667], ["Si", 0.1667, 0.1667, 0.1667], ["Si", 0.3333, 0.5, 0.1667], ["Si", 0.5, 0.8333, 0.1667], ["Si", 0.5, 0.3333, 0.1667], ["Si", 0.6667, 0.6667, 0.1667], ["Si", 0.8333, 0.0, 0.1667], ["Si", 0.6667, 0.1667, 0.1667], ["Si", 0.8333, 0.5, 0.1667], ["Si", 0.0, 0.8333, 0.1667], ["Si", 0.0, 0.3333, 0.1667], ["C", 1.0, 0.5, 0.1805], ["C", 0.1667, 0.8333, 0.1805], ["C", 0.0, 0.0, 0.1805], ["C", 0.1667, 0.3333, 0.1805], ["C", 0.3333, 0.6667, 0.1805], ["C", 0.3333, 0.1667, 0.1805], ["C", 0.5, 0.5, 0.1805], ["C", 0.6667, 0.8333, 0.1805], ["C", 0.5, 1.0, 0.1805], ["C", 0.6667, 0.3333, 0.1805], ["C", 0.8333, 0.6667, 0.1805], ["C", 0.8333, 0.1667, 0.1805], ["Si", 1.0, 0.5, 0.2223], ["Si", 0.1667, 0.8333, 0.2223], ["Si", 0.0, 0.0, 0.2223], ["Si", 0.1667, 0.3333, 0.2223], ["Si", 0.3333, 0.6667, 0.2223], ["Si", 0.3333, 0.1667, 0.2223], ["Si", 0.5, 0.5, 0.2223], ["Si", 0.6667, 0.8333, 0.2223], ["Si", 0.5, 1.0, 0.2223], ["Si", 0.6667, 0.3333, 0.2223], ["Si", 0.8333, 0.6667, 0.2223], ["Si", 0.8333, 0.1667, 0.2223], ["C", 0.1667, 0.6667, 0.2362], ["C", 0.3333, 0.0, 0.2362], ["C", 0.1667, 0.1667, 0.2362], ["C", 0.3333, 0.5, 0.2362], ["C", 0.5, 0.8333, 0.2362], ["C", 0.5, 0.3333, 0.2362], ["C", 0.6667, 0.6667, 0.2362], ["C", 0.8333, 0.0, 0.2362], ["C", 0.6667, 0.1667, 0.2362], ["C", 0.8333, 0.5, 0.2362], ["C", 0.0, 0.8333, 0.2362], ["C", 0.0, 0.3333, 0.2362], ["H", 0.1667, 0.6667, 0.2598], ["H", 0.3333, 0.0, 0.2598], ["H", 0.1667, 0.1667, 0.2598], ["H", 0.3333, 0.5, 0.2598], ["H", 0.5, 0.8333, 0.2598], ["H", 0.5, 0.3333, 0.2598], ["H", 0.6667, 0.6667, 0.2598], ["H", 0.8333, 0.0, 0.2598], ["H", 0.6667, 0.1667, 0.2598], ["H", 0.8333, 0.5, 0.2598], ["H", 0.0, 0.8333, 0.2598], ["H", 0.0, 0.3333, 0.2598], ["O", 0.8343, 0.1873, 0.6421], ["O", 0.8854, 0.591, 0.9013], ["O", 0.4792, 0.0506, 0.7367], ["P", 0.1374, 0.584, 0.6613], ["N", 0.2007, 0.674, 0.9148], ["N", 0.4944, 0.6992, 0.916], ["Sc", 0.5545, 0.0329, 0.6877], ["P", 0.6162, 0.1035, 0.9312], ["N", 0.338, 0.9743, 0.6913], ["Sc", 0.8434, 0.3435, 0.6653], ["Sc", 0.5092, 0.4737, 0.7213], ["N", 0.6175, 0.7938, 0.9614], ["P", 0.7402, 0.2418, 0.8453], ["P", 0.7732, 0.3849, 0.7325], ["N", 0.3179, 0.6436, 0.9642], ["O", 0.7169, 0.7388, 0.805], ["O", 0.691, 0.465, 0.7277], ["P", 0.6489, 0.8461, 0.9266], ["Sc", 0.7032, 0.4512, 0.8787], ["Sc", 0.3841, 0.0218, 0.8419], ["N", 0.3637, 0.2093, 0.6409], ["O", 0.2551, 0.0796, 0.7351], ["O", 0.2977, 0.4259, 0.8093], ["P", 0.4635, 0.6375, 0.9498], ["O", 0.6164, 0.8307, 0.8575], ["P", 0.4094, 0.3795, 0.7936], ["O", 0.334, 0.219, 0.8018], ["N", 0.9396, 0.49, 0.7404], ["O", 0.6487, 0.7853, 0.6398], ["O", 0.171, 0.781, 0.9627], ["O", 0.0956, 0.682, 0.855], ["Sc", 0.9208, 0.76, 0.9255], ["O", 0.997, 0.16, 0.8188], ["P", 0.1884, 0.3658, 0.6826], ["O", 0.221, 0.5086, 0.8562], ["O", 0.9884, 0.0021, 0.6392], ["O", 0.7803, 0.8397, 0.913], ["O", 0.9615, 0.2683, 0.7715], ["O", 0.769, 0.1239, 0.8555], ["O", 0.7535, 0.6087, 0.8468], ["O", 0.0538, 0.1267, 0.8965], ["O", 0.5178, 0.9988, 0.644], ["O", 0.8473, 0.9109, 0.7152], ["O", 0.6612, 0.3667, 0.9671], ["O", 0.3445, 0.4624, 0.6908], ["Sc", 0.0536, 0.0492, 0.7282], ["Sc", 0.6003, 0.8415, 0.8138], ["P", 0.2508, 0.5339, 0.8228], ["N", 0.6693, 0.6707, 0.6878], ["O", 0.8518, 0.3881, 0.8592], ["N", 0.1023, 0.4557, 0.6849], ["Sc", 0.9156, 0.4282, 0.7862], ["O", 0.0136, 0.36, 0.9154], ["P", 0.6686, 0.6609, 0.6538], ["O", 0.3224, 0.171, 0.9619], ["N", 0.532, 0.0194, 0.9604], ["O", 0.3885, 0.685, 0.8224], ["O", 0.5091, 0.9918, 0.8138], ["O", 0.1261, 0.5215, 0.8045], ["O", 0.0822, 0.9161, 0.6869], ["N", 0.5634, 0.4579, 0.8074], ["P", 0.4978, 0.7644, 0.7399], ["Sc", 0.4071, 0.7231, 0.8729], ["O", 0.1764, 0.326, 0.645], ["O", 0.5008, 0.3301, 0.6877], ["Sc", 0.5118, 0.3278, 0.9389], ["O", 0.0112, 0.0612, 0.7712], ["N", 0.6017, 0.6919, 0.7394], ["O", 0.8445, 0.676, 0.9634], ["O", 0.8494, 0.5946, 0.7999], ["P", 0.185, 0.865, 0.6759], ["O", 0.9966, 0.9884, 0.9634], ["Sc", 0.1426, 0.0871, 0.8223], ["O", 0.8128, 0.6772, 0.6401], ["Sc", 0.9978, 0.7578, 0.8352], ["N", 0.9998, 0.5223, 0.6404], ["N", 0.9783, 0.9296, 0.8584], ["O", 0.4926, 0.1151, 0.9144], ["Sc", 0.1427, 0.6218, 0.7268], ["N", 0.0128, 0.4947, 0.961], ["O", 0.1871, 0.8746, 0.6413], ["P", 0.9345, 0.1331, 0.7878], ["N", 0.4756, 0.5036, 0.9612], ["O", 0.3756, 0.8918, 0.8745], ["O", 0.4005, 0.3999, 0.7604], ["O", 0.7442, 0.2761, 0.705], ["N", 0.657, 0.3338, 0.6429], ["Sc", 0.8132, 0.9839, 0.8752], ["N", 0.5369, 0.502, 0.6415], ["P", 0.3191, 0.9838, 0.7281], ["Sc", 0.6086, 0.0831, 0.7778], ["O", 0.5916, 0.2224, 0.8543], ["O", 0.5173, 0.8526, 0.7677], ["O", 0.8768, 0.2065, 0.9638], ["O", 0.7112, 0.2886, 0.7602], ["O", 0.2488, 0.1154, 0.864], ["P", 0.1036, 0.0231, 0.8821], ["N", 0.674, 0.9984, 0.9152], ["O", 0.3395, 0.65, 0.7359], ["O", 0.7679, 0.0256, 0.7886], ["O", 0.2839, 0.6442, 0.6428], ["N", 0.7494, 0.2708, 0.9265], ["Sc", 0.3041, 0.9128, 0.9148], ["N", 0.1419, 0.7029, 0.6836], ["O", 0.1626, 0.3134, 0.9645], ["N", 0.1315, 0.9467, 0.9102], ["O", 0.5437, 0.4183, 0.9018], ["N", 0.1116, 0.2099, 0.6966], ["N", 0.5818, 0.8686, 0.7094], ["P", 0.9081, 0.3301, 0.9401], ["Sc", 0.1577, 0.1126, 0.6623], ["P", 0.5136, 0.336, 0.6548], ["O", 0.1837, 0.9281, 0.8187], ["P", 0.7131, 0.5968, 0.8133], ["O", 0.7581, 0.2605, 0.8115], ["Sc", 0.1344, 0.1497, 0.9399], ["P", 0.1722, 0.6378, 0.9482], ["O", 0.2186, 0.8313, 0.7398], ["Sc", 0.0361, 0.5341, 0.8839], ["P", 0.6906, 0.7948, 0.7113]]}, "definitions": "The barrier for holes is the channel's valence edge less the insulator's, and that for electrons is the insulator's conduction edge less the channel's. By our own rule, the glass's valence edge passes over one filled level for every 20 anions, which in oxides usually puts it 0.2 to 0.7 eV under the highest, and with nitrogen can put it further. Its conduction edge passes over up to as many empty levels that are spread over fewer than ten atoms.", "notes_on_the_results": {"known_limit": "Against 12 measured cases on GaN and SiC, ten of this method's conduction edges were within about 0.8 eV, as often high as low. MgO's was about 3 eV too low, and that of an oxide of Al and Ti 1.5 eV too high. So a change in the barrier for electrons between insulators was no better than predicting none. "}, "run_times": ["r²SCAN and HSE06 on the channel's crystal (8 atoms): 8 s on 16 vCPUs (Intel Xeon).", "melt, quench and vibrations of the glass with PET-MAD, 6 runs (115 atoms): 2,564 to 2,860 s each on 4 vCPUs (AMD EPYC).", "r²SCAN relaxation of the glass in the DFT code, 6 runs (115 atoms): 207 to 854 s each on 16 vCPUs (AMD EPYC, Intel Xeon).", "levels of the glass in the DFT code, once with HSE06 and twice with dielectric-dependent PBE0, 6 runs (115 atoms): 261 to 494 s each on 16 vCPUs (AMD EPYC).", "melt and quench of the insulator on the channel with PET-MAD, 10 runs (288 atoms): 838 to 5,578 s each on 16 vCPUs (AMD EPYC, Intel Xeon).", "r²SCAN relaxation of the stack in the DFT code, 10 runs (384 atoms): 232 to 477 s each on 16 vCPUs (AMD EPYC, Intel Xeon)."]}